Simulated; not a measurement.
{"fragment": "Si2Cl6", "formula": "Si2Cl6", "covered_by": "P*, 16 in the cell, or 10.2 a nm²", "face": "IrSi(011)", "about": "Part of a network of reactions for the thermal atomic layer deposition of IrSi on itself. The slab was cut from the crystal at rev-vdW-DF2's lattice (a = 5.556, b = 3.295, c = 6.265 Å), and is 7.4 Å thick, with its lowest 50% of atoms held and Si outermost. In rev-vdW-DF2 it had the lowest surface energy, by only 1 to 3%, of 38 endings of 9 low-index faces that aren't polar, each in its smallest cell, at chemical potentials midway between those of the film's equilibria with its two neighbouring solids. In rev-vdW-DF2's tests of this slab with Cl, CO and an adatom, a finer k-mesh than the energies' moved an energy of adsorption by up to 0.03 eV (1.6%), and more held layers by 0.07 eV (4.1%), where the percentages are of those energies' mean size.", "method": "Plane-wave PAW DFT in our DFT code. rev-vdW-DF2 made the structures and vibrations, from starts that learned potentials proposed, and r²SCAN+rVV10, optB88-vdW and RPBE are single points on those structures. optB88-vdW is close kin to rev-vdW-DF2, so their agreement shows little. RPBE has no dispersion, so it binds large fragments too weakly, to the slab and to each other. A star marks what is adsorbed. Energies are electronic, with no zero-point energy unless they say so. PET-MAD ran with D3 dispersion. The slab is Ir48Si48, with its lowest 48 atoms held, in a cell of 1.57 nm² by 27.5 Å, with a dipole correction. Its k-mesh is 2×2 shifted for structures and 2×2 shifted for energies, which are extrapolated from a Gaussian smearing of 0.2 eV. Each energy had a search for lower electronic states. rev-vdW-DF2's also tested for a magnet, and the other methods have spin only where it found one. In a bond or a structure the slab's atoms are marked (s) and the layer's (l), and z is from the slab's highest atom under the layer alone. Atoms count as bonded within 1.22 times the sum of their covalent radii plus 0.1 Å, and hollows of different stacking aren't told apart. Wavenumbers are with the slab held still, so by the reduced mass the stretch of a bond to one of its atoms is too low, by up to about half where that atom is much the lighter. The layer is held still too, so the stretch of a heavy atom's bond to one of its light atoms can be several times too low. The layer serves as the surface. Its atoms stay near their places in the lowest arrangement found in which all touch the slab, and none of the slab's moves by over about 1.8 Å. Each energy is taken against that layer alone. Whatever the equation names is added to the whole layer. Whether such a layer would form, or last at a process's temperature, isn't tested here.", "the_layer_alone_in_rev-vdW-DF2": {"copies_by_their_bonds": {"P to 2 Ir": 8, "P to 1 Si": 8}, "contacts_of_bonding_length_between_copies": {"P–P": 16}}, "known_errors": ["Against 9 binding energies of H, O and small molecules on Ru, Rh and Ir, derived from measurements, the mean absolute error was 0.33 eV (29% of the mean size) in rev-vdW-DF2, 0.49 (43%) in r²SCAN+rVV10, 0.33 (29%) in optB88-vdW and 0.29 (25%) in RPBE. In rev-vdW-DF2, all of them were too strong. RPBE's error is mostly that of NH₃ and two alkanes, which it binds too weakly or not at all. In rev-vdW-DF2, 7 differences between them of over 0.2 eV (0.61 on average) were 25% off, and 100% had the right sign. So rev-vdW-DF2 missed our pass mark (0.2 eV and 25%, with differences under 50% off and 85% right in sign). Trends between faces are barely tested. No measured case had a halogen, a precursor or a large ligand, or was on Mo or a compound.", "That check is of clean faces. Among spectators only two values were checked, water's binding among O on Ru and CO's barrier to burning among O on Rh (with 0.44 of a layer, against the measured 0.5), and the mean absolute error was 0.18 eV (20% of the mean size) in rev-vdW-DF2, 0.33 (37%) in r²SCAN+rVV10, 0.18 (21%) in optB88-vdW and 0.27 (30%) in RPBE. These are too few for a pass.", "A lower arrangement may exist. A fragment that is no step's reactant has seldom had such a start.", "Of 161 random states and tops on covered faces, a search twice as long from another seed found one lower by over 0.1 eV for 29 (18%), by 1.12 eV at most, and only a higher one for 25. It found one for 1 of the 2 that had none.", "In 14 random cases with no spin in the narrower cells, VASP's r²SCAN+rVV10 gave the saddles' heights over their two ends within 0.008 eV of this program's on average (1.0% of their mean size), and 0.04 eV at worst."], "search": "The learned potential PET-MAD relaxed 112 starts, and then 96 changes to the lowest. The starts brought the free molecule down onto the layer, so a lower form may lie behind a barrier. Another learned potential relaxed the lowest again, with more starts. DFT relaxed 5 of the proposed structures.", "reaction": "Si2Cl6(g) → Si2Cl6*", "its_energy_eV": {"covered": {"rev-vdW-DF2": -0.56, "r²SCAN+rVV10": -0.61, "optB88-vdW": -0.74, "RPBE": 0.58, "range": "1.32 eV, 212% of their mean size (0.18 eV without RPBE)", "signs": "differ, but only by RPBE's"}, "clean": {"rev-vdW-DF2": -0.56, "r²SCAN+rVV10": -0.66, "optB88-vdW": -0.72, "RPBE": 0.4}}, "rise_from_the_clean_face_eV": {"rev-vdW-DF2": 0.0, "r²SCAN+rVV10": 0.05, "optB88-vdW": -0.02, "RPBE": 0.17, "range": "0.19 eV, of values near zero (0.07 eV without RPBE)", "signs": "too near zero to tell"}, "in_rev-vdW-DF2": {"bonded": "no bond to the slab", "bonded_on_the_clean_face": "no bond to the slab", "bonds_to_the_slab_Å": "none, and the nearest contact is 3.38 Å", "own_bonds_Å": {"Cl1–Si2": 2.06, "Si2–Cl3": 2.05, "Si2–Cl4": 2.06, "Si2–Si5": 2.37, "Si5–Cl6": 2.06, "Si5–Cl7": 2.06, "Si5–Cl8": 2.05}, "bader_charge_e": -0.07, "bader_charges_e": {"Cl1": -0.72, "Si2": 2.13, "Cl3": -0.71, "Cl4": -0.73, "Si5": 2.13, "Cl6": -0.73, "Cl7": -0.73, "Cl8": -0.71}, "work_function_eV": {"the_layer_alone": 4.91, "with_it": 4.91}, "wavenumbers_cm-1": "10 20 24 30 38 46 55 84 91 112 127 131 167 172 186 201 225 321 427 544 553 557 566 576", "structure_Å": "Cl1 0.00 0.00 4.44; Si2 -1.27 1.37 5.31; Cl3 -0.75 1.47 7.29; Cl4 -0.99 3.25 4.51; Si5 -3.56 0.79 5.17; Cl6 -4.63 2.21 4.13; Cl7 -3.87 -1.07 4.36; Cl8 -4.32 0.76 7.08"}, "run_times": ["a search for a fragment's layers with the learned potential PET-MAD (124 atoms): 3,946 s on 16 vCPUs (AMD EPYC).", "anneals by molecular dynamics, and relaxations with a learned potential, and not DFT (112 atoms): 99 s on one shared H100.", "relaxations with a learned potential, and not DFT, 2 runs (112 to 120 atoms): 1 to 23 s each on one shared H100.", "rev-vdW-DF2 relaxation of a slab in our DFT code, 9 runs (112 to 120 atoms): 118 to 606 s each on 16 vCPUs (AMD EPYC, Intel Xeon).", "rev-vdW-DF2 single point on a slab in our DFT code, with a search for lower electronic states, 4 runs (112 to 120 atoms): 51 to 1,640 s each on 16 vCPUs (AMD EPYC, Intel Xeon).", "a search for a fragment's poses with the learned potential PET-MAD (120 atoms): 738 s on 16 vCPUs (AMD EPYC).", "r²SCAN+rVV10 single point on a slab in our DFT code, with a search for lower electronic states, 2 runs (112 to 120 atoms): 167 to 397 s each on 16 vCPUs (AMD EPYC, Intel Xeon).", "optB88-vdW single point on a slab in our DFT code, with a search for lower electronic states, 2 runs (112 to 120 atoms): 80 to 97 s each on 16 vCPUs (Intel Xeon).", "RPBE single point on a slab in our DFT code, with a search for lower electronic states, 2 runs (112 to 120 atoms): 42 to 48 s each on 16 vCPUs (AMD EPYC, Intel Xeon).", "rev-vdW-DF2 force constants of an adsorbate by finite differences in our DFT code, 2 runs (120 atoms): 839 to 1,405 s each on 16 vCPUs (AMD EPYC, Intel Xeon)."]}